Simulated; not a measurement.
{"title": "A matched pair for the selective deposition of Ni: NiCp₂, with BuSH as the inhibitor, on TiN(100) and on Si₃N₄", "precursor": "NiCp₂ [bis(cyclopentadienyl)nickel]", "inhibitor": "BuSH [butanethiol]", "co-reactant": "H₂ [hydrogen]", "series": ["Selective deposition: each precursor, after BuSH [butanethiol], on two surfaces. The first is bare TiN(100), and the second is amorphous Si₃N₄ with 4.3 NH₂ and 4.3 NH per nm²"], "method": "Plane-wave PAW DFT, on periodic slabs. Learned potentials quenched any glass and proposed the poses and paths, and r²SCAN+rVV10 refined the lowest, so it gives the structures, bond lengths and charges. The other functionals' energies are single points on those structures, with hybrids only where the slab has a gap. A lower pose or path may exist, and only a few sorts of first reaction were searched. On a layer those were up to three sorts at what is left of the surface, and one attack on the inhibitor.", "known_errors": "Such calculations failed our test of whether they predict a measured selectivity. A kinetic rule, which we fixed beforehand, turned their energies into a call of growth on one surface, on the other, or with no selectivity. It was right for 22 of 50 published cases (44%), where always saying “no selectivity” is right for 25. Of the 25 selective cases it got 6 and had 3 backwards, and it called 9 of the other 25 selective. Where all the functionals agreed it was right for 19 of 38. On 24 further cases it got 11, as does that same guess. This tests the slabs, the energies and that rule together, and says nothing of any one energy's accuracy. The simpler comparisons of rates that are given here weren't tested themselves, and neither they nor the methods' agreement should be read as a forecast of whether or where a film grows. Each surface is one small, ideal patch, which is taken to stay as it is. A rate is that of the most reactive site that was found, however scarce, so a face with few such sites can seem as reactive as one with many. Steps, grain boundaries, dirt, later reactions, the precursor's decomposition in the gas and the growth of nuclei are left out, so a ratio of first steps' rates isn't a film's selectivity. This method's transition states missed our check against measurements: r²SCAN+rVV10 put 18 of 19, mostly of small molecules on silicon and metals, lower against the gas than experiments do, and was off by 0.38 eV on average (76% of their mean size, or 3.7 decades in a rate at 250 °C), and rev-vdW-DF2 by 0.30 eV (59%). A second check judged r²SCAN+rVV10's mean errors by pass marks that we fixed beforehand. Its measurements are mostly of small molecules, and its desorptions mostly of weakly bound ones, near 200 K. The 55 free-energy barriers to desorption from metals were 22% off, mostly too high, which passes, but is no better than guessing one value for all (rev-vdW-DF2 was 30% off, mostly too low, and misses). Without Au and Ag r²SCAN+rVV10's error is 32%, which would miss. The 31 on bare oxides and graphite were 18% off, which passes (rev-vdW-DF2 was 29% off, and misses). The 20 prefactors of desorption were 1.5 decades off, mostly too high, which only just passes, but is no better than guessing one value for all. The 16 free-energy barriers to a first reaction on metals were 26% off, mostly too low, which misses (rev-vdW-DF2 was 26% off, mostly too low, and misses). The 14 free-energy barriers to a layer's decomposition on metals were 51% off, mostly too high, which misses, and is no better than guessing one value for all (rev-vdW-DF2 was 50% off, and misses). The worst was four times too high, in a perfect layer that left its fragments no free site, and 3 more layers gave no value. The 10 chances that a precursor reacts at a collision were 4.2 decades off, too high in 8, which misses, and is no better than guessing one value for all (rev-vdW-DF2 was 4.0 decades off, too high in 8, and misses). About half of those references are our estimates from the dose that saturates a face, whereas the calculation is for its best site. The 12 chances that H₂ or CH₄ reacts at a collision with a metal were 1.6 decades off, too high in 12, which passes (rev-vdW-DF2 was 1.0 decades off, too high in 10, and passes). The 43 full layers' densities were 27% off, which misses. On metals the outcome was right for 42 of 43 molecules that react on heating, and 18 of 27 that leave whole, which misses. Another 5 of its slowest cases hadn't ended. No rate was checked for a precursor of Mo, Ru or Hf, on a native oxide, or for any precursor on a layer. The Si₃N₄ slab isn't in its lowest form. The values here count from the slab as it was prepared, unless they say otherwise.", "definitions": "Energies are electronic ones, in eV, with no zero-point term. A binding energy, a top and a reaction energy count from the surface and the molecule apart, and are negative where they lie lower. A reaction's top is its highest saddle, or what stands in for one, and its products may lie higher still. Its barrier is that top above the whole molecule's bound state, as it's given. No barrier was searched between that state and the gas or a path's start, so the desorption barrier is taken as the binding's size. A reaction's values are those of the site where its path was followed, and its product may lie lower at another. A table of the fastest reaction's rates takes each method's own fastest at each temperature. But on a layer each reaction's way in from the gas was followed too, and gives the top where it's the harder step. A layer's loss counts from the intact layer, with any co-reactant apart. It's that of one of the better-held molecules, so a weaker one may go sooner, and the last ones later. A method that has no value for it is given r²SCAN+rVV10's in the fates. Those and the uptakes are a freshly dosed layer's, before any co-reactant. A star marks what is bound to the surface, and ·H a molecule or ligand that has taken up a hydrogen.", "rates": {"about": "Rates are by transition-state theory, from each named method's energies on r²SCAN+rVV10's structures, with a value for each temperature. The spread is the range of the methods' logarithms. rev-vdW-DF2 and optB88-vdW are close kin, so their agreement shows little. Gases are ideal, with their translation, rigid rotation, symmetry number and spin. Calculated vibrations are r²SCAN+rVV10's harmonic ones, of the whole molecule and of the surface's light atoms that it engages. A small imaginary one counts as real, and any under 50 cm⁻¹ is raised to that. Estimated vibrations come from a rule of ours, which turns a gas's rigid motions into soft vibrations and is fitted to calculated ones, so their prefactors are only typical ones. On 919 calculated states, most of them outside that fit, it misses the free energy's thermal part by 12% on average (about 13-fold in a rate at 280 °C), and by far more with bulky ligands, so it's shifted to match a like calculated state where there is one. For a bulky precursor that is bonded or reacting on an insulator's layer, that shift instead comes from fits of ours to how tightly its structure is held, made on about 4,000 calculated states. With each face left out in turn, they miss those states' thermal part by 5% on average (about threefold in a rate at 250 °C). They're less sure in the most crowded states, and at a top that is no saddle. On a conductor's layer the same fits are used, and are less sure, since they were made on insulators. They're corrected there by half of their mean miss on the clean face, for that precursor or else for others. Every site is taken to cover 0.2 nm², to match the calculated one, to ignore its neighbours and to trap each molecule that strikes it while it's empty. Desorption follows from that by detailed balance. “At once” marks a constant over kT/h, about 10¹³ s⁻¹, where this theory fails and no spread is given. A reaction's rate is how fast an unreacted site is converted for good, if that were its only reaction. A product can fall back until its by-product leaves, or until a further step uses it up, which is assumed to take a second. Only the time that a site spends unreacted is counted, so a rate can exceed that step's. A layer's group that leaves as a molecule counts as lost only once it's in the gas. An H atom that splits off an arriving molecule on a metal is assumed not to return. The rate includes the wait for a molecule, so it can't exceed the collisions, and methods that all reach that limit may still differ on the barrier. Tunnelling, other conformers and a weakly bound molecule's free gliding are left out, so the spread isn't the whole error. These are single steps on an ideal face, and not rates of growth.", "celsius": [150, 250, 350], "pressures_Pa": {"precursor": 10, "inhibitor": 100, "co-reactant": 100}}, "surfaces": {"TiN(100)": {"is": "bare TiN(100)", "work_function_eV": {"r²SCAN+rVV10": 2.79}}, "Si₃N₄": {"is": "amorphous Si₃N₄ with 4.3 NH₂ and 4.3 NH per nm²", "note": "This is one patch of 1.2 nm² of one glass, whose sites differ from each other and from other patches'. Its top has tetrahedra that share an edge, which may be unusually reactive.", "slab's_band_edges_from_the_vacuum_eV": {"r²SCAN+rVV10": {"highest_filled": -4.53, "lowest_empty": -0.76}, "HSE06-D3(BJ)": {"highest_filled": -5.15, "lowest_empty": -0.75}}}}, "precursor_on_the_clean_surfaces": {"TiN(100)": {"cell": "1.16 nm², 104 atoms before the gas, 3×3 k-points and 510 eV", "doubts": ["Some of these results are doubtful; see the notes after them."], "whole_molecule": {"held_by": "1 bond between its Ni and the face's N and 1 bond between its C and the face's Ti", "shortest_distances_Å": {"its Ni to the face's N": 1.82, "its C to the face's Ti": 2.61}, "its_most_stretched_bond": "Ni–C, by 107%", "bader_charge_of_the_bound_molecule_e": -0.89, "binding_energy_eV": {"r²SCAN+rVV10": -1.81, "rev-vdW-DF2": -1.93, "optB88-vdW": -2.13, "spread": "0.32 eV (18%)"}, "vibrations": "calculated"}, "fastest_reaction_by_r²SCAN+rVV10_at_250_C": {"equation": "NiCp₂ → Ni(C₅H₅)* + C₅H₅*", "doubts": ["Some of these results are doubtful; see the notes after them."], "sort": "scission of its Ni–C₅H₅ bond", "lengths_at_its_top_Å": {"Ni–C, parting": 3.18}, "bader_charge_of_the_gas's_atoms_at_its_end_e": -0.87, "reaction_energy_eV": {"r²SCAN+rVV10": -3.02, "rev-vdW-DF2": -3.05, "optB88-vdW": -3.22, "spread": "0.20 eV (7%)"}, "vibrations": "calculated and estimated", "log10_prefactor_per_second_at_250_C": 13.1, "notes_on_the_results": {"doubts": ["A constrained structure stands in for its transition state, so its rate is rough."]}}, "other_reactions": [{"equation": "NiCp₂ → C₁₀H₉Ni* + H*, by C–H scission, with the H going to the face's N", "doubts": ["Some of these results are doubtful; see the notes after them."], "r²SCAN+rVV10": {"reaction_energy_eV": -1.13}, "notes_on_the_results": {"doubts": ["At 250 °C its product mostly falls back.", "Another proposed path, which might be lower, came to nothing in DFT."]}}], "notes_on_the_results": {"doubts": ["The bound molecule has a bond far longer than in the gas (Ni–C, by 107%), so it's only loosely called whole. Its binding, and the barriers that count from it, are those of a molecule that has already opened or partly come apart."]}}, "Si₃N₄": {"cell": "1.16 nm², 105 atoms before the gas, 1×1 k-points and 510 eV", "whole_molecule": {"held_by": "no bond or hydrogen bond, going by distances", "shortest_distances_Å": {"its H to the face's H": 2.15}, "bader_charge_of_the_bound_molecule_e": 0.0, "binding_energy_eV": {"r²SCAN+rVV10": -0.72, "rev-vdW-DF2": -0.61, "optB88-vdW": -0.82, "HSE06-D3(BJ)": -0.77, "ωB97M-V": -0.79, "spread": "0.21 eV (29%)"}, "vibrations": "calculated", "desorption": {"log10_prefactor_per_second_at_250_C": 16.4, "log10_rate_constant_per_second": {"r²SCAN+rVV10": [9.1, 10.5, 11.5], "rev-vdW-DF2": [10.4, 11.5, 12.3], "optB88-vdW": [8.0, 9.6, 10.7], "HSE06-D3(BJ)": [8.4, 10.0, 11.0], "ωB97M-V": [8.3, 9.9, 10.9], "spread": [2.4, 1.9, 1.6]}}}, "fastest_reaction_by_r²SCAN+rVV10_at_250_C": {"equation": "N–H* + NiCp₂ → N–Ni(C₅H₅)* + CpH", "doubts": ["Some of these results are doubtful; see the notes after them."], "sort": "exchange of its C₅H₅ with the face's N–H", "lengths_at_its_top_Å": {"N–H, parting": 1.46, "H–C, forming": 1.32, "Ni–N, forming": 1.93}, "reaction_energy_with_the_by_product_in_the_gas_eV": {"r²SCAN+rVV10": 0.87, "rev-vdW-DF2": 0.79, "optB88-vdW": 0.61, "HSE06-D3(BJ)": 0.64, "ωB97M-V": 0.75, "spread": "0.26 eV (30%)"}, "the_same_with_the_product_settled_to_a_lower_form_which_the_rates_do_not_use_eV": {"r²SCAN+rVV10": 0.62, "rev-vdW-DF2": 0.65, "optB88-vdW": 0.48, "HSE06-D3(BJ)": 0.42, "ωB97M-V": 0.48, "spread": "0.23 eV (37%)"}, "desorption_barrier_of_the_by_product_eV": {"r²SCAN+rVV10": 0.86, "rev-vdW-DF2": 0.97, "optB88-vdW": 1.04, "HSE06-D3(BJ)": 0.3, "ωB97M-V": 0.37, "spread": "0.74 eV (86%)"}, "vibrations": "calculated", "log10_prefactor_per_second_at_250_C": 10.1, "notes_on_the_results": {"doubts": ["The total spin changes on its way, and that crossing wasn't calculated.", "A path with a saddle 0.33 eV lower was passed over, for its poorer product or its other stages."]}}}}, "inhibitor_on_the_clean_surfaces": {"TiN(100)": {"cell": "1.16 nm², 104 atoms before the gas, 3×3 k-points and 510 eV", "whole_molecule": {"held_by": "1 bond between its S and the face's Ti", "shortest_distances_Å": {"its S to the face's Ti": 2.68}, "bader_charge_of_the_bound_molecule_e": -0.04, "binding_energy_eV": {"r²SCAN+rVV10": -1.06, "rev-vdW-DF2": -0.93, "optB88-vdW": -1.07, "spread": "0.14 eV (13%)"}, "vibrations": "calculated", "desorption": {"log10_prefactor_per_second_at_250_C": 17.6, "log10_rate_constant_per_second": {"r²SCAN+rVV10": [6.0, 8.3, 9.8], "rev-vdW-DF2": [7.6, 9.6, 10.8], "optB88-vdW": [5.9, 8.2, 9.7], "spread": [1.7, 1.4, 1.1]}}}, "fastest_reaction_by_r²SCAN+rVV10_at_250_C": {"equation": "BuSH → SBu* + H*, by S–H scission, with the H going to the face's N", "doubts": ["Some of these results are doubtful; see the notes after them."], "sort": "scission of its S–H bond at the face's N", "lengths_at_its_top_Å": {"S–H, parting": 1.55, "H–N, forming": 1.45}, "bader_charge_of_the_gas's_atoms_at_its_end_e": -0.27, "vibrations": "calculated and estimated", "log10_prefactor_per_second_at_250_C": 13.4, "notes_on_the_results": {"doubts": ["By r²SCAN+rVV10 at 250 °C its H could return within a second, so its rate holds only if that H is carried off."]}}, "other_reactions": [{"equation": "BuSH → SBu* + H*, by S–H scission, on the face's metal atoms"}, {"equation": "BuSH → SH* + C₄H₉*"}]}, "Si₃N₄": {"cell": "1.16 nm², 105 atoms before the gas, 1×1 k-points and 510 eV", "whole_molecule": {"held_by": "1 hydrogen bond between its H and the face's N and 1 hydrogen bond between its S and the face's H", "shortest_distances_Å": {"its H to the face's N": 2.03, "its S to the face's H": 2.5}, "bader_charge_of_the_bound_molecule_e": -0.04, "binding_energy_eV": {"r²SCAN+rVV10": -0.77, "rev-vdW-DF2": -0.71, "optB88-vdW": -0.87, "HSE06-D3(BJ)": -0.88, "ωB97M-V": -0.77, "spread": "0.17 eV (22%)"}, "vibrations": "calculated", "desorption": {"log10_prefactor_per_second_at_250_C": 17.4, "log10_rate_constant_per_second": {"r²SCAN+rVV10": [9.4, 10.9, 11.9], "rev-vdW-DF2": [10.1, 11.5, 12.4], "optB88-vdW": [8.2, 9.9, 11.1], "HSE06-D3(BJ)": [8.0, 9.8, 11.0], "ωB97M-V": [9.4, 10.9, 11.9], "spread": [2.1, 1.7, 1.4]}}}, "fastest_reaction_by_r²SCAN+rVV10_at_250_C": {"equation": "NH₂* + BuSH → SBu* + NH₃", "sort": "condensation of its S–H with the face's N–H group", "lengths_at_its_top_Å": {"S–H, parting": 2.42, "H–N, forming": 1.02, "Si–S, forming": 2.84}, "reaction_energy_with_the_by_product_in_the_gas_eV": {"r²SCAN+rVV10": -0.19, "rev-vdW-DF2": -0.22, "optB88-vdW": -0.29, "HSE06-D3(BJ)": -0.34, "ωB97M-V": -0.2, "spread": "0.15 eV (79%)"}, "the_same_with_the_product_settled_to_a_lower_form_which_the_rates_do_not_use_eV": {"r²SCAN+rVV10": -0.32, "rev-vdW-DF2": -0.33, "optB88-vdW": -0.42, "HSE06-D3(BJ)": -0.46, "ωB97M-V": -0.36, "spread": "0.14 eV (44%)"}, "desorption_barrier_of_the_by_product_eV": {"r²SCAN+rVV10": 0.54, "rev-vdW-DF2": 0.51, "optB88-vdW": 0.57, "HSE06-D3(BJ)": 0.56, "ωB97M-V": 0.55, "spread": "0.06 eV (11%)"}, "vibrations": "calculated", "log10_prefactor_per_second_at_250_C": 11.6}, "other_reactions": [{"equation": "BuSH → SBu* + H*, by S–H scission, opening one of the face's Si–N bonds", "notes_on_the_results": {"doubts": ["At 250 °C its product mostly falls back."]}}]}}, "inhibitor_layers": {"TiN(100)": {"form": "a layer of C₄H₉S from BuSH, held by S–Ti bonds (BuSH → C₄H₉S* + ½ H₂)", "doubts": ["Some of these results are doubtful; see the notes after them."], "molecules_in_the_cell": 10, "molecules_per_nm2": 5.6, "height_Å": 7.6, "bonds_to_the_face": {"S–Ti": {"for_each_molecule": 1.8, "mean_Å": 2.59}}, "share_of_the_face_hidden_from_above": 1.0, "widest_opening_from_above_Å": 0.1, "widest_opening_with_one_missing_Å": 0.3, "energy_of_adding_the_first_eV": {"r²SCAN+rVV10": -1.57, "rev-vdW-DF2": -1.33, "optB88-vdW": -1.49, "spread": "0.24 eV (15%)"}, "loss_by_heat": {"equation": "C₄H₉S* → C₄H₉* + S*", "doubts": ["Like thiolates on this face pass their alkyl to a neighbour's S, over far lower tops. No such path was calculated here, so the layer may go sooner than this.", "Some of these results are doubtful; see the notes after them."], "reaction_energy_eV": {"r²SCAN+rVV10": 2.25, "rev-vdW-DF2": 2.47, "optB88-vdW": 2.38, "spread": "0.22 eV (10%)"}, "vibrations": "calculated and estimated", "notes_on_the_results": {"doubts": ["By r²SCAN+rVV10 at 250 °C its product mostly falls back, so its rate of crossing is an upper limit on its decomposing by this path.", "A stretch of its way has no located saddle, and a higher one may lie there.", "In C₄H₉S* → C₄H₉* + S* nothing was followed to the gas. Its products lie where the path ended, which may be far above their lowest places. So the molecule may decompose nearly as fast as it crosses that top.", "The layer is crowded, in that its weakest molecule gains up to 0.6 eV less than a lone one in r²SCAN+rVV10. Any one molecule's loss can relieve that, so a fast loss may only thin the layer."]}}, "loss_by_H₂": {"equation": "C₄H₉S* + H₂ → BuSH + H* (one of its paths)", "doubts": ["Some of these results are doubtful; see the notes after them."], "vibrations": "calculated", "notes_on_the_results": {"doubts": ["A stretch of its way has no located saddle, and a higher one may lie there.", "This is of H₂'s binding. No bound state of the whole molecule was found.", "The layer is crowded, in that its weakest molecule gains up to 0.6 eV less than a lone one in r²SCAN+rVV10. Any one molecule's loss can relieve that, so a fast loss may only thin the layer."]}}, "notes_on_the_results": {"doubts": ["The program warned of the cell with 8 molecules (density in vacuum).", "The program warned of the cell with 10 molecules (density in vacuum).", "The program warned of the cell with 11 molecules (density in vacuum)."]}}, "Si₃N₄": {"height_Å": 4.0, "bonds_to_the_face": {"S–Si": {"for_each_molecule": 1.0, "mean_Å": 2.16}}, "share_of_the_face_hidden_from_above": 0.75, "widest_opening_with_one_missing_Å": 5.9, "face's_protons_left_in_the_cell": {"N–H": 9}, "energy_of_adding_the_first_eV": {"r²SCAN+rVV10": -0.42, "rev-vdW-DF2": -0.42, "optB88-vdW": -0.54, "HSE06-D3(BJ)": -0.61, "ωB97M-V": -0.45, "spread": "0.19 eV (45%)"}, "notes_on_the_results": {"doubts": ["By r²SCAN+rVV10 this form wouldn't be taken up in 100 s at 100 Pa and then stay for a second, between 100 and 300 °C, so the layer may not form."]}}}, "precursor_on_a_full_layer": {"TiN(100)": {"cell": "1.78 nm², with 300 atoms in the slab and its layer, 2×2 k-points and a cutoff of 510 eV", "not_searched": ["The clean face's reaction NiCp₂ → C₁₀H₉Ni* + H*, by C–H scission, with the H going to the face's N wasn't searched here."], "whole_molecule": {"held_by": "no bond or hydrogen bond, going by distances", "shortest_distances_Å": {"its H to an inhibitor's H": 2.28}, "height_of_its_Ni_above_the_undisturbed_layer's_highest_heavy_atom_Å": 3.6, "bader_charge_of_the_bound_molecule_e": 0.01, "binding_energy_eV": {"r²SCAN+rVV10": -0.4, "rev-vdW-DF2": -0.35, "optB88-vdW": -0.54, "spread": "0.19 eV (48%)"}, "vibrations": "estimated", "desorption": {"log10_rate_constant_per_second": {"r²SCAN+rVV10": ["at once", "at once", "at once"], "rev-vdW-DF2": ["at once", "at once", "at once"], "optB88-vdW": [11.6, 12.6, "at once"]}}}, "notes_on_the_results": {"doubts": ["The search met a form of the layer that lies 0.61 eV below the one that it was given, and its energies count from that."]}}, "Si₃N₄": "It wasn't calculated, since this layer isn't shown to stay at any of these temperatures, by any of the methods."}, "precursor_on_a_layer_with_one_molecule_missing": {"TiN(100)": {"cell": "1.78 nm², with 286 atoms in the slab and its layer, 2×2 k-points and a cutoff of 510 eV", "not_searched": ["The clean face's reaction NiCp₂ → C₁₀H₉Ni* + H*, by C–H scission, with the H going to the face's N wasn't searched here."], "whole_molecule": {"held_by": "no bond or hydrogen bond, going by distances", "shortest_distances_Å": {"its H to an inhibitor's H": 2.19}, "height_of_its_Ni_above_the_undisturbed_layer's_highest_heavy_atom_Å": 2.1, "bader_charge_of_the_bound_molecule_e": 0.02, "binding_energy_eV": {"r²SCAN+rVV10": -0.49, "rev-vdW-DF2": -0.41, "optB88-vdW": -0.65, "spread": "0.24 eV (49%)"}, "vibrations": "estimated", "desorption": {"log10_rate_constant_per_second": {"r²SCAN+rVV10": [12.2, "at once", "at once"], "rev-vdW-DF2": ["at once", "at once", "at once"], "optB88-vdW": [10.3, 11.5, 12.3]}}}, "notes_on_the_results": {"doubts": ["The search met a form of the layer that lies 0.19 eV below the one that it was given, and its energies count from that."]}}, "Si₃N₄": "It wasn't calculated, since this layer isn't shown to stay at any of these temperatures, by any of the methods."}, "comparison": {"about": "These are calculated steps on ideal slabs, and no forecast of whether or where a film grows, even where the methods agree. A rule that we built on such steps called 22 of 50 published cases of selective deposition rightly (44%), where always saying “no selectivity” gets 25. What follows comes from the same states as the rates above. The precursor's uptake is how often an empty site gains it for at least a second. Where the bound molecule stays that long, every collision is assumed to count, less any that a calculated saddle before that state turns back. Otherwise it's the collisions times the chance of its likeliest reaction that leaves its central atom there. It has a range where a product can fall back or carry that atom off, or where the whole molecule, if it ignored its neighbours, would fill most sites but leaves within a second, as the further step that uses that state up takes a second or no time. Where r²SCAN+rVV10 has a by-product leave within that second, its calculated exit is the further step, and gives no range. By our own criterion the inhibitor stays where a lone molecule takes the layer's form within 100 s at 100 Pa, and then can't return to the gas within a second. A form that loses an H to a metal, or an acidic one to a bare metallic nitride's N or a metal's adsorbed O (whose hop to the metal is assumed), stays instead unless it's over 0.2 eV uphill in free energy, with that H adsorbed or gone as H₂ at 0.1 Pa, and always where we lack the H's energy. The layer is then taken to be complete, unless heat removes one of its molecules, or takes one over the top of a scission on a metal (other than a β hydrogen's), within a second, which may only thin it, and the precursor then has no rate. Nor has it where a form that wouldn't last crosses such a top, or loses one of two fragments other than H, sooner than it returns to the gas. Otherwise, where no form stays the surface is taken to be clean, though a few molecules may still break there, and where only another form does, whose layer wasn't calculated, the precursor has no rate. A layer is full by our own cut-off on what a further molecule gains, and a missing molecule's site is as it was before the inhibitor came. Further bonds, cross-links and reactions of a molecule's leftover ligands are left out, and only a few sorts of loss were searched. A form that has given off a by-product is assumed not to return, though on a hydroxylated oxide it might, by taking a neighbouring OH's proton.", "the_inhibitor's_fate": {"TiN(100)": {"note": "These leave out a possible way of decomposing, which wasn't searched.", "r²SCAN+rVV10": ["stays", "stays", "stays"], "rev-vdW-DF2": ["stays", "stays", "stays"], "optB88-vdW": ["stays", "stays", "stays"]}, "Si₃N₄": {"r²SCAN+rVV10": ["reacts too slowly to stay", "reacts too slowly to stay", "reacts too slowly to stay"], "rev-vdW-DF2": ["reacts too slowly to stay", "reacts too slowly to stay", "reacts too slowly to stay"], "optB88-vdW": ["reacts too slowly to stay", "reacts too slowly to stay", "reacts too slowly to stay"], "HSE06-D3(BJ)": ["reacts too slowly to stay", "reacts too slowly to stay", "reacts too slowly to stay"], "ωB97M-V": ["reacts too slowly to stay", "reacts too slowly to stay", "reacts too slowly to stay"]}}, "log10_of_the_precursor's_uptake_on_TiN(100)_over_that_on_Si₃N₄": {"without the inhibitor": {"r²SCAN+rVV10": [15.1, 13.4, 12.3], "rev-vdW-DF2": [12.4, 11.2, 10.4], "optB88-vdW": [10.1, 9.4, 8.9], "spread": [5.0, 4.0, 3.4]}}, "at_250_C": {"the inhibitor": "By r²SCAN+rVV10, on TiN(100) the inhibitor stays, and on Si₃N₄ it reacts too slowly to stay. On TiN(100) the layer's form lasts only if the H that it loses is carried off. On TiN(100) the layer may decompose far sooner than calculated, by a scission that wasn't searched. On Si₃N₄ the inhibitor would react in about 10^4.7 s, so a longer dose or a slightly lower barrier would leave some of it.", "without the inhibitor": "By r²SCAN+rVV10, on TiN(100) the precursor binds by 1.8 eV and stays, and is assumed to be taken up at every collision, which is an upper limit, as any barrier on its way in is left out. On TiN(100) its bound state already has a bond far longer than in the gas, and so is partly reacted. On Si₃N₄ the precursor is taken up by reacting (N–H* + NiCp₂ → N–Ni(C₅H₅)* + CpH), at about 10^-9 s⁻¹. On Si₃N₄ that reaction may have an easier way than the one that is given, so the rate may be too low. Its calculated uptake is at least tenfold faster on TiN(100) by all 3 methods."}}, "run_times": {"about": "Measured hours of all the calculations that this pair draws on, most of which other records share. A card is a GPU.", "programs": ["dft", "dft", "PET-MAD-S 1.6.0", "simple-dftd3 1.7"], "r²SCAN+rVV10": {"core_hours": 2937.78}, "rev-vdW-DF2": {"core_hours": 153.99}, "optB88-vdW": {"core_hours": 193.1}, "HSE06-D3(BJ)": {"core_hours": 17.75, "card_hours": 0.07}, "ωB97M-V": {"core_hours": 42.55, "card_hours": 0.12}, "searches, and other runs": {"core_hours": 1005.22, "card_hours": 0.23}}}